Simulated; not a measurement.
{"formula": "Tl2Pu2Br7", "space_group": "Cmmm", "property": "band gap", "method": {"name": "HSE06, without phonons or spin–orbit coupling", "program": "dft"}, "notes": ["HSE06 exaggerates a metal's splitting of the spins, and can make a half-metal of one that really has no such gap, or no moments.", "The calculation keeps the crystal's symmetry, so it could miss a gap that needs orbitals or charges to order, or atoms to pair.", "The remaining notes are on the crystal's structure and ground state.", "A partly filled 5f shell has several states in r²SCAN, and a calculation can end in one that is up to 0.1 eV per atom above the lowest, with another gap and another ranking of the magnetic orders. In our tests, r²SCAN's volumes for metals with moments on plutonium ran from 6% too small to 10% too large.", "The ground state's moments on plutonium are the spins alone, without the orbital moments that spin–orbit coupling brings. The real moments on plutonium, and their order, may be quite different, and in many such metals they vanish.", "DFT can miss strong correlation in the 5f bands of plutonium, so the real states at the Fermi level may be quite different.", "Without a U, r²SCAN+rVV10 can turn an insulating oxide or halide with moments into a metal.", "r²SCAN+rVV10 can give a metal moments that are too large, or that the real one lacks, and can choose the wrong order."], "caution": "Some of these results are doubtful; see the notes after them.", "values": {"band_gap_eV": 0.0, "gap_of_one_spin_eV": 4.18}, "structure": {"cell": {"a": 9.105, "b": 11.11, "c": 7.438}, "sites": [["Tl", "4g", 0.2845, 0, 0], ["Pu", "4j", 0, 0.2211, 0.5], ["Br", "2c", 0.5, 0, 0.5], ["Br", "4k", 0, 0, 0.2596], ["Br", "8m", 0.25, 0.25, 0.2463]], "relaxed_in": "r²SCAN+rVV10", "starting_structure": "a calculated one from the Alexandria database"}, "ground_state": {"method": "r²SCAN+rVV10", "program": "dft", "energy_above_hull_meV_per_atom": 43, "band_gap_eV": 0.0, "band_gap_with_spin_orbit_eV": 0.0, "magnetic_order": "ferromagnetic", "kind_of_order_is_decided_in_this_method": false}, "notes_on_the_results": {"notes": ["The bands touch, cross or nearly do, so any gap is under 0.05 eV.", "The band edges aren't followed once the gap has closed, so how far the bands overlap or have crossed is unknown.", "It is a half-metal in HSE06: the minority spin has a gap of 4.18 eV, with the Fermi level about 3.3 eV above the gap's lower edge.", "In r²SCAN+rVV10 it is a half-metal too.", "The remaining notes are on the crystal's structure and ground state.", "The magnetic order is undecided, since the lowest states are too close to rank with confidence."], "on_the_method": {"known_error": "In our tests HSE06 and r²SCAN disagreed on which magnets are half-metals, as on Co₂MnSi and Co₂FeSi, and we have no test of one spin's gap against measurement."}}, "run_times": {"this_property": ["HSE06 single point with band energies (11 atoms, 48 k-points, bands at 7 k-points, spin-polarised): 7.1 min on 16 vCPUs (AMD EPYC).", "HSE06 single point with band energies (11 atoms, 48 k-points, bands at 7 k-points, spin-polarised): 12 min on 32 vCPUs (Intel Xeon).", "PBEsol+U single point, 3 runs (11 atoms, 8 k-points, spin-polarised): 14 to 31 s each on 4 vCPUs (Intel Xeon), summing to 71 s.", "PBEsol+U search for the lowest filling of the orbitals (11 atoms, 8 k-points, spin-polarised, light settings): 2.1 min on 4 vCPUs (Intel Xeon).", "Together these used 8.4 vCPU-hours."]}}